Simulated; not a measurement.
{"formula": "DyPd2Ge", "space_group": "Pnma", "property": "electric field gradients and quadrupole couplings", "method": {"name": "r²SCAN", "program": "our DFT code", "known_error": "In our tests on 74 crystals, 83 quadrupole couplings of various elements lay typically 10% from the measured ones, and within 25% four times in five, though small ones can be far off."}, "notes": ["The gradients are for atoms at rest. Vzz is the tensor's principal value of largest size. A coupling is the size of eQVzz/h, for the isotope's tabulated quadrupole moment Q (Stone, IAEA, INDC(NDS)-0833, 2021).", "The gradient at Pd is what is left of large parts that cancel. In our repeats of gradients over 0.3 × 10²¹ V/m² that passed our other checks, our DFT code's and VASP's sizes differed by over a quarter at 3 of 36 sites of Pd and 12 of 55 of Pt.", "In our tests on five metals of lanthanides with 4f in the core, each relaxed in both codes, our DFT code's and VASP's gradients at atoms other than the lanthanide and Pt differed by up to a quarter, and small ones and their asymmetries by more.", "Any hyperfine field from the 4f moments of Dy is left out.", "The remaining notes are on the crystal's structure and ground state.", "Dy is calculated as trivalent, with its 4f electrons held in the core, so their moment and levels are left out. Its PAW file is pslibrary's, regenerated with an added f projector that was set by agreement with VASP."], "caution": "Some of these results are doubtful; see the notes after them.", "structure": {"cell": {"a": 7.355, "b": 7.065, "c": 5.572}, "sites": [["Dy", "4c", 0.0286, 0.25, 0.1468], ["Pd", "8d", 0.182, 0.0514, 0.5865], ["Ge", "4c", 0.3794, 0.25, 0.8546]], "relaxed_in": "r²SCAN", "starting_structure": "a calculated one from the Materials Project"}, "values": {"sites": {"Dy": {"Vzz_1e21_V_per_m2": null}, "Pd": {"Vzz_1e21_V_per_m2": -5.67, "asymmetry": 0.52, "isotope": "105Pd", "quadrupole_coupling_size_MHz": 90.5, "highest_NQR_line_MHz": 25.9}, "Ge": {"Vzz_1e21_V_per_m2": 5.25, "asymmetry": 0.7, "Vzz_axis": "at 61° to its shortest bond (to Pd)", "isotope": "73Ge", "quadrupole_coupling_size_MHz": 24.9, "highest_NQR_line_MHz": 3.98}}}, "ground_state": {"method": "r²SCAN", "program": "our DFT code", "energy_above_hull_meV_per_atom": 0, "magnetic_order_without_4f_moments": "none"}, "notes_on_the_results": {"notes": ["In 10²¹ V/m², Vzz comes out as −7.94 (asymmetry 0.91) at Dy. That isn't given as a value, since the 4f electrons are frozen as a round shell, which leaves out their own gradient.", "By Löwdin's projections, Ge's p orbital along the axis of Vzz holds 0.99 electrons, and the two across it 1.07 each on average. These counts move charge from anions to cations, so they compare only between sites with like neighbours, and to about 0.03 electron. In our tests an imbalance of under 0.2 electron followed the gradient poorly.", "At Pd, a coarser mesh of k-points may change the gradient by up to a quarter, or by 0.04 × 10²¹ V/m² where it is small.", "Where the asymmetry is near 1, Vzz's sign and axis say little."]}, "run_times": {"this_property": ["Our DFT code, r²SCAN single point with electric field gradients, 2 runs (16 atoms): 17 s (300 k-points) and 27 s (672 k-points) on 16 vCPUs (AMD EPYC).", "Our DFT code, r²SCAN single point (16 atoms, 300 k-points): 24 s on 16 vCPUs (AMD EPYC).", "Together these used 18 vCPU-minutes."]}}